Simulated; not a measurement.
{"formula": "Na2Pa2ZrSe6", "space_group": "C2/m", "property": "band gap", "method": {"name": "HSE06, without phonons or spin–orbit coupling", "program": "dft", "known_error": "In our tests HSE06 left no gap in two magnets that are measured to have one of about 1 eV or more."}, "notes": ["The calculation keeps the crystal's symmetry, so it could miss a gap that needs orbitals or charges to order, or atoms to pair.", "The remaining notes are on the crystal's structure and ground state.", "Few compounds of Pa have been made, so a missing competing phase is likelier than usual.", "A partly filled 5f shell has several states in r²SCAN, and a calculation can end in one that is up to 0.1 eV per atom above the lowest, with another gap and another ranking of the magnetic orders.", "r²SCAN puts the filled 5f levels of protactinium too high and the empty ones too low, which can close a gap.", "r²SCAN+rVV10 can give a metal moments that are too large, or that the real one lacks, and can choose the wrong order."], "caution": "Some of these results are doubtful; see the notes after them.", "values": {"band_gap_eV": 0.0}, "structure": {"cell": {"a": 6.964, "b": 11.827, "c": 7.415, "beta": 107.63}, "sites": [["Na", "4g", 0, 0.171, 0], ["Pa", "4h", 0, 0.3399, 0.5], ["Zr", "2c", 0, 0, 0.5], ["Se", "4i", 0.2381, 0, 0.2588], ["Se", "8j", 0.238, 0.1625, 0.7313]], "relaxed_in": "r²SCAN+rVV10", "starting_structure": "a calculated one from the Alexandria database"}, "ground_state": {"method": "r²SCAN+rVV10", "program": "dft", "energy_above_hull_meV_per_atom": 68, "band_gap_eV": 0.0, "band_gap_with_spin_orbit_eV": 0.0, "magnetic_order": "antiferromagnetic", "kind_of_order_is_decided_in_this_method": false}, "notes_on_the_results": {"notes": ["HSE06's state is the lower of two that were found with the d or f orbitals filled differently, by 6 meV per atom.", "The remaining notes are on the crystal's structure and ground state.", "The ground state's moments on protactinium are the spins alone, without the orbital moments that spin–orbit coupling brings. The real moments on protactinium, and their order, may be quite different, or they may vanish.", "The magnetic order is undecided, since the lowest states are too close to rank with confidence."]}, "run_times": {"this_property": ["HSE06 single point with band energies, 2 runs (22 atoms, 30 k-points, bands at 7 k-points, spin-polarised): 31 to 36 min each on 32 vCPUs (AMD EPYC).", "PBEsol+U single point, 3 runs (22 atoms, 9 k-points, spin-polarised): 53 s to 2.0 min each on 4 vCPUs (Intel Xeon), summing to 4.0 min.", "PBEsol+U single point (22 atoms, 9 k-points, spin-polarised): 2.4 min on 16 vCPUs (Intel Xeon).", "PBEsol+U search for the lowest filling of the orbitals (22 atoms, 9 k-points, spin-polarised, light settings): 90 s on 4 vCPUs (Intel Xeon).", "HSE06 single point with band energies, with its SCF unconverged, 4 runs (22 atoms, 30 k-points, bands at 7 k-points, spin-polarised): 5.5 to 25 min each on 32 vCPUs, summing to 60 min.", "Together these used 69 vCPU-hours."]}}